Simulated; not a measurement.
{"formula": "PmCuMgSe3", "space_group": "P2_1/m", "property": "refractive index and optical absorption", "method": {"name": "r²SCAN by independent particles, moved to HSE06's gap, without excitons, local fields, phonons or spin–orbit coupling", "program": "our DFT code", "known_error": "We have no test with 4f electrons held in the core, and in our tests on 54 other crystals with direct gaps over 1.2 eV, it missed the refractive index measured below the gap by 3% on average."}, "notes": ["The 4f electrons of Pm are held in the core, so every transition from or to them is missing, and the real crystal can absorb light below these onsets.", "The onsets share the error of HSE06's gap. In our tests on 80 compounds of Cu or Ag, HSE06 missed the measured gap by 0.35 eV on average, and was usually too narrow.", "Coordinates of k are in the reciprocal axes of the conventional cell.", "The remaining notes are on the crystal's structure and ground state.", "Pm is calculated as trivalent, with its 4f electrons held in the core, so their moment and levels are left out. Its PAW file is pslibrary's, regenerated with an added f projector that was set by agreement with VASP.", "r²SCAN puts Cu's and Ag's filled d levels too high, so such a compound's gap is typically 0.6 to 1.1 eV too narrow, and can close."], "caution": "Some of these results are doubtful; see the notes after them.", "values": {"refractive_index_at_long_wavelengths": 2.72, "electronic_permittivity": 7.39, "refractive_index_at_589_nm": 3.01, "refractive_index_at_589_nm_by_polarisation": {"at 31° from a": 2.89, "along b": 3.04, "at 18° from c": 3.09}, "birefringence_at_long_wavelengths": 0.168, "birefringence_at_589_nm": 0.209, "abbe_number": null, "onset_of_direct_absorption_at_1_per_μm_eV": 2.0, "onset_above_band_gap_eV": 0.54, "onset_of_direct_absorption_at_10_per_μm_eV": 3.09, "direct_absorption_at_589_nm_per_μm": 2.2, "efficiency_of_an_ideal_solar_cell_0.5_μm_thick_by_direct_absorption_percent": 20.9}, "structure": {"cell": {"a": 7.968, "b": 3.934, "c": 8.696, "beta": 102.66}, "sites": [["Pm", "2e", 0.1853, 0.25, 0.2441], ["Cu", "2e", 0.0753, 0.25, 0.5766], ["Mg", "2e", 0.6609, 0.25, 0.1571], ["Se", "2e", 0.098, 0.25, 0.8633], ["Se", "2e", 0.5756, 0.25, 0.8435], ["Se", "2e", 0.7558, 0.25, 0.4828]], "relaxed_in": "r²SCAN", "starting_structure": "a calculated one from the Alexandria database"}, "ground_state": {"method": "r²SCAN", "program": "our DFT code", "energy_above_hull_meV_per_atom": 13, "magnetic_order_without_4f_moments": "none"}, "repeats": [{"of": "an absorption spectrum", "report": ["Where the record gives no value, any figure that this repeat has for it isn't a value either.", "Optical spectrum by independent particles, in VASP with r²SCAN, on the structure that r²SCAN relaxed in our DFT code, without excitons, local fields, phonons or spin–orbit coupling. It takes from our DFT code what the highest bands add to ε₁. VASP's own direct gap at our DFT code's k-point is 0.90 eV, against 0.89 in our DFT code. VASP's spectrum is moved to the first run's gaps in HSE06, which weren't repeated here. VASP's usual k-meshes left some of the spectrum's values unsettled, so they are all from a denser run.", "It gives: Kane energy of the transition across the least direct gap, 0.18 eV; photon energy at which absorption reaches 1 per μm, 2.07 eV; height of the onset of absorption above the band gap, 0.61 eV; spread of the onset of absorption between polarisations, 0.60 eV; refractive index at 589 nm, 3.03; electronic permittivity by independent particles, 7.37; long-wave birefringence by independent particles, 0.162; limiting solar efficiency of a film 500 nm thick, 18.4%.", "What follows moves so much on a coarser k-mesh that VASP's result doesn't count as converged, and so it is set aside: absorption coefficient at 589 nm, 1.47 per μm (1.26 per μm on the coarser); birefringence at 589 nm, 0.214 (0.205 on the coarser).", "The f projector that our DFT code uses for Pm was set by agreement with VASP, so the two codes aren't wholly independent here."]}], "notes_on_the_results": {"notes": ["Every transition is moved up by 0.61 eV, which makes the least direct gap 1.50 eV, as in HSE06. The band gap in HSE06 is 1.46 eV, and without phonons nothing is absorbed between the two.", "The transition across r²SCAN's least direct gap, at the zone-boundary point k = (0, 0, 0.5), is weak: its Kane energy 2|p|²/m is 0.18 eV, as a mean over polarisations. The first transition at that point whose mean Kane energy is 1 eV or more lies 0.98 eV higher.", "Direct absorption that is under 1 per μm, but can still matter in a thick piece, begins at the least direct gap of 1.50 eV.", "Some polarisation reaches 1 per μm at 1.54 eV, and at 2.30 eV all of them do, a spread of 0.76 eV. The first polarisation lies along b and the last at 45° from c, 90° apart.", "Up to 9 eV, the mean ε₂, smoothed by 0.1 eV, has peaks of 6.9 at 3.5 eV and 9.8 at 5.7 eV.", "Light of 589 nm lies above the direct gap, so the index there is the real part of a complex one, which we haven't tested and which can change fast with the wavelength. The mean index rises by 0.2520 from 656 to 486 nm, for an Abbe number of 8.0, which doesn't count, since the crystal absorbs at or near those wavelengths.", "Sunlight (AM1.5G) offers 30.6 mA/cm² above the band gap of 1.46 eV, of which a film 500 nm thick on a mirror, with no reflection at its front, absorbs 19.8. With only the radiative loss of a perfect absorber with that gap, a film's efficiency would be 20.9%."]}, "run_times": {"this_property": ["Our DFT code, HSE06 single point with band energies (12 atoms, 70 k-points, bands at 2 k-points): 3.0 min on 16 vCPUs (Intel Xeon).", "Our DFT code, r²SCAN single point with independent-particle optics (12 atoms, 140 k-points, 70-point k-mesh for the optics, 149 bands, k·p interpolation between the k-points): 2.3 min on 4 vCPUs (Intel Xeon).", "Our DFT code, r²SCAN single point with independent-particle optics (12 atoms, 140 k-points, 1 k-point for the optics, 28 empty bands): 80 s on 4 vCPUs (Intel Xeon).", "Together these used 63 vCPU-minutes."]}}